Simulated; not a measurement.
{"formula": "CaScPuO6", "space_group": "P-31c", "property": "magnetic ground state among collinear orders", "method": {"name": "r²SCAN+U (U = 1 eV on Pu)", "program": "dft", "known_error": "Our tests don't give its error for the magnetic order of a compound of Np or Pu, and it can choose the wrong order, or give one to a crystal that really has none."}, "notes": ["The moments are spins alone, and a site's is that within a sphere whose radius is about 0.4 of its atom's shortest bond.", "The values with spin–orbit coupling rest on a further run, with no atom moved and the spins started along c. All the others leave it out. A small change in an actinide's spin doesn't show that the coupling matters little.", "The moments on plutonium are the spins alone, without the orbital moment, which opposes the spin and is usually as large or larger. The real moments on plutonium, and their order, may be quite different, or they may vanish.", "With spin–orbit coupling a gap in r²SCAN+U is usually too narrow, so it needn't be nearer the real one than the gap without."], "caution": "Some of these results are doubtful; see the notes after them.", "structure": {"cell": {"a": 5.476, "c": 9.693}, "sites": [["Ca", "2b", 0, 0, 0], ["Sc", "2c", "1/3", "2/3", 0.25], ["Pu", "2d", "2/3", "1/3", 0.25], ["O", "12i", 0.0152, 0.3688, 0.64]], "relaxed_in": "r²SCAN+U (U = 1 eV on Pu)", "starting_structure": "a calculated one from the Alexandria database"}, "values": {"magnetic_order": "ferromagnetic", "kind_of_order_is_decided_in_this_method": false, "net_moment_μB_per_formula_unit": 1.0, "magnetisation_T": 0.093, "site_moments_μB": {"Pu": 1.24, "O": -0.08}, "with_spin_orbit": {"sizes_of_spin_moments_μB": {"Pu": 1.12}, "net_spin_moment_μB_per_formula_unit": 0.96}, "without_it_on_the_same_k_points": {"sizes_of_spin_moments_μB": {"Pu": 1.24}, "net_spin_moment_μB_per_formula_unit": 1.0}, "list_of_orders": [{"order": "parallel spins", "energy_meV_per_magnetic_atom": 0}, {"order": "spins opposed in none of the Pu–Pu pairs at 5.48 Å and half at 5.79 Å", "energy_meV_per_magnetic_atom": 0.2}, {"order": "spins opposed in none of the Pu–Pu pairs at 5.48 Å and all at 5.79 Å", "energy_meV_per_magnetic_atom": 0.3}, {"order": "spins opposed in 2/3 of the Pu–Pu pairs at 5.48 Å and 1/3 at 5.79 Å", "energy_meV_per_magnetic_atom": 0.5}]}, "ground_state": {"method": "r²SCAN+U", "program": "dft", "energy_above_hull_meV_per_atom": 84}, "notes_on_the_results": {"notes": ["By their coarse meshes of k-points, the list's energies can be several meV off.", "The lowest orders that were compared lie within 1 meV per magnetic atom of each other, so in this method the crystal would order only below about 10 K, if at all, unless other pairs of spins couple more strongly.", "The magnetic order is undecided, since the lowest states are too close to rank with confidence. One of them has opposed spins and no net moment, and the values are for another.", "This is the lowest state found from seven collinear starts. The list's distances and energies, per Pu, are from rougher runs with fewer k-points, on the structure relaxed from parallel spins. The gap depends on the order: in r²SCAN+U and on the same k-points, another state, with opposed spins and no net moment, has a gap that is 0.09 eV wider. The list leaves out further states, from +0.6 up.", "The electrons with a U may settle in several states, and this is the lowest that a search found in this cell."]}}